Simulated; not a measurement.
{"formula": "Ca5ScIn6", "space_group": "Immm", "property": "electric field gradients and quadrupole couplings", "method": {"name": "r²SCAN", "program": "dft", "known_error": "In our tests on 74 crystals, 83 quadrupole couplings of various elements lay typically 10% from the measured ones, and within 25% four times in five, though small ones can be far off."}, "notes": ["The gradients are for atoms at rest. Vzz is the tensor's principal value of largest size. A coupling is the size of eQVzz/h, for the isotope's tabulated quadrupole moment Q (Stone, IAEA, INDC(NDS)-0833, 2021). A site's number counts its element's sites in the structure's order.", "Spin–orbit coupling is left out, which can move the gradients at and beside In. In our tests it moved some heavy elements' by next to nothing, and Bi's in Bi₂Se₃ by over half."], "caution": "Some of these results are doubtful; see the notes after them.", "values": {"sites": {"Ca1": {"Vzz_1e21_V_per_m2": -1.17, "asymmetry": 0.81, "isotope": "43Ca", "quadrupole_coupling_size_MHz": 1.15, "highest_NQR_line_MHz": 0.229}, "Ca2": {"Vzz_1e21_V_per_m2": -0.54, "asymmetry": 0.54, "isotope": "43Ca", "quadrupole_coupling_size_MHz": 0.533, "highest_NQR_line_MHz": 0.111}, "Ca3": {"Vzz_1e21_V_per_m2": 0.11, "asymmetry": 0.07, "isotope": "43Ca", "quadrupole_coupling_size_MHz": 0.107, "highest_NQR_line_MHz": 0.023}, "Sc": {"Vzz_1e21_V_per_m2": -1.19, "asymmetry": 0.04, "isotope": "45Sc", "quadrupole_coupling_size_MHz": 6.3, "highest_NQR_line_MHz": 1.35}, "In1": {"Vzz_1e21_V_per_m2": 3.25, "asymmetry": 0.18, "Vzz_axis": "along c", "isotope": "115In", "quadrupole_coupling_size_MHz": 60.6, "highest_NQR_line_MHz": 10.1}, "In2": {"Vzz_1e21_V_per_m2": -3.66, "asymmetry": 0.01, "Vzz_axis": "along its bonds to Ca and Sc", "isotope": "115In", "quadrupole_coupling_size_MHz": 68.2, "highest_NQR_line_MHz": 11.4}}}, "structure": {"cell": {"a": 5.406, "b": 7.445, "c": 16.191}, "sites": [["Ca", "2a", 0, 0, 0], ["Ca", "4i", 0, 0, 0.3208], ["Ca", "4j", 0.5, 0, 0.1621], ["Sc", "2d", 0.5, 0, 0.5], ["In", "4h", 0, 0.2217, 0.5], ["In", "8l", 0, 0.2699, 0.1584]], "relaxed_in": "r²SCAN", "starting_structure": "a calculated one from the Alexandria database"}, "ground_state": {"method": "r²SCAN", "program": "dft", "energy_above_hull_meV_per_atom": 22, "magnetic_order": "none"}, "notes_on_the_results": {"notes": ["By Löwdin's projections, In1's p orbital along the axis of Vzz holds 0.76 electrons, and the two across it 0.80 each on average; In2's p orbital along the axis of Vzz holds 0.84 electrons, and the two across it 0.79 each on average. These counts move charge from anions to cations, so they compare only between sites with like neighbours, and to about 0.03 electron. In our tests an imbalance of under 0.2 electron followed the gradient poorly.", "At Ca1, Ca2, Ca3 and Sc, a coarser mesh of k-points may change the gradient by up to a quarter, or by 0.04 × 10²¹ V/m² where it is small.", "Where the asymmetry is near 1, Vzz's sign and axis say little."]}, "run_times": {"this_property": ["r²SCAN single point with electric field gradients, 2 runs (12 atoms): 13 s (320 k-points) and 15 s (576 k-points) on 16 vCPUs (AMD EPYC).", "r²SCAN single point (12 atoms, 320 k-points): 16 s on 16 vCPUs (AMD EPYC).", "Together these used 12 vCPU-minutes."]}}